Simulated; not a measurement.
{"formula": "Ni20AlB14", "space_group": "Fm-3m", "property": "optical response and colour of a metal", "method": {"name": "r²SCAN", "program": "dft", "known_error": "In our tests on 21 metals, its reflectance near 633 nm missed the measured one by 4 percentage points in the median, but by 19 to 28 in copper, TiN and AuAl₂, and in an earlier test by 38 in VN."}, "notes": ["The spectrum is that of independent particles, without local fields or spin–orbit coupling. The free electrons' damping isn't calculated, but taken as 0.1 eV. The transitions between bands are smeared by 0.1 eV, and their lifetimes, which would smooth peaks and dips, are left out.", "A reflectance is a flat surface's at normal incidence, and the colour is that of its mirror reflection in daylight. They and ε are means over polarisations. The film is free-standing and has that mean ε, and the sunlight is AM1.5G. The sphere is far smaller than the wavelength, and a value for a range is a mean over photon energy.", "The lowest plasmon is taken as the first energy at which ε₁ rises through zero with an ε₂ under 2, or under 5 if that zero is sharp. The strongest peak of energy loss can lie far higher. Over 8 eV ε₁ often grazes zero, so the plasmon can be many eV wide, and another zero could have counted. Its energy hasn't been tested against measurement."], "values": {"unscreened_plasma_energy_of_free_electrons_eV": 2.38, "lowest_plasmon_eV": 9.8, "interband_onset_eV": null, "reflectance_percent": {"450 nm": 44, "550 nm": 52, "633 nm": 55, "650 nm": 56}, "permittivity_at_633_nm": {"ε1": -4.1, "ε2": 16}, "interband_ε2": {"0.5 eV": 100, "0.75 eV": 65, "1 eV": 42, "1.25 eV": 27, "1.5 eV": 21, "2 eV": 15, "3 eV": 9.4, "5 eV": 7.5}, "plasmonic_quality_−ε1/ε2_at_633_nm": 0.26, "colour_CIELAB": {"L*": 77, "a*": -2, "b*": 8, "C*": 8}, "sunlight_absorbed_by_an_opaque_piece_percent": 41, "daylight_through_a_10_nm_film_percent": 30, "absorption_of_a_small_sphere_in_water_um2_per_um3": {"400 to 700 nm": 20, "700 to 1350 nm": 5.7}, "mean_interband_ε2_from_800_to_2500_nm": 47}, "structure": {"cell": {"a": 10.579}, "sites": [["Ni", "32f", 0.3784, 0.3784, 0.3784], ["Ni", "48h", 0, 0.1672, 0.1672], ["Al", "4a", 0, 0, 0], ["B", "24e", 0.2765, 0, 0], ["B", "32f", 0.1895, 0.1895, 0.1895]], "relaxed_in": "r²SCAN", "starting_structure": "a calculated one from the Materials Project"}, "ground_state": {"method": "r²SCAN", "program": "dft", "energy_above_hull_meV_per_atom": 32, "magnetic_order": "none"}, "notes_on_the_results": {"notes": ["The DFT code found the electrons' ground state again for the spectrum, with its own PAW datasets, at the structure that an earlier build had relaxed. The spectrum's ε₁ includes, at each photon energy, the part from the empty bands above those that are summed, and from the atoms' cores where their datasets allow that.", "The mean ε₁ first rises through zero at 2.93 eV, but with an ε₂ of 9.9 that is too damped to count as a plasmon. The lowest zero that is sharp, or has little loss, is the plasmon at 9.80 eV.", "The mean ε₂ of the transitions between bands is already over 1 at 0.3 eV, the lowest energy that is looked at, so no onset is given. A clear window, in which it stays under 1 just above the plasmon, is looked for only where the plasmon lies under 5 eV.", "The absorption of a small sphere of it in water has no strong, clear peak between 0.5 and 5 eV, but rises to 53 μm² per μm³ by 5 eV. The sphere's plasmon needs ε₁ near −3.5 and a small ε₂."]}, "run_times": {"this_property": ["r²SCAN single point with independent-particle optics (35 atoms, 6×6×6 k-mesh, 207 empty bands, k·p interpolation between the k-points): 44 s on 16 vCPUs (Intel Xeon)."]}}